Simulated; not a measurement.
{"formula": "W3Fe3C", "space_group": "Fd-3m", "property": "relaxed structure and formation energy", "method": {"name": "r²SCAN", "program": "dft", "known_error": "On magnetic metals in our tests, it missed measured formation enthalpies by 0.08 eV per atom and volumes by 2% on average. Its competing phases and elements may have used one too. Put on one zero, their energies agreed within 0.13 meV per atom in nine of ten, but about one magnetic run in fifty ended in another state."}, "notes": ["A learned potential took the relaxation's first steps, and DFT finished it. No distortion of lower symmetry was looked for, except any that an order of spins or orbitals brings, so the crystal may be unstable against one.", "The values with spin–orbit coupling rest on a further run, with no atom moved and the spins started along c. All the others leave it out.", "The hull is built from a list of measured and predicted phases of these elements, in the same method. Most of those were relaxed by a learned potential and then loosely by DFT, which in a few left the potential's cell as it was.", "In our tests the cohesive energies of 22 transition metals missed by 0.4 eV per atom on average, and a compound carries its elements' errors in proportion.", "The states at the Fermi level are averaged over about 0.1 eV.", "A label such as Fe1 counts that element's sites, in the structure's order.", "Our list of phases has no other structure of this formula, so none was compared.", "r²SCAN puts the magnetic metals Cr, Fe and Co too low in energy beside many of their compounds, so one that has been made can seem unstable, most of all where that element is among its competing phases. In our tests, the formation energies of CoSb, Co₂P, Zr₂Co, HfCo₂, FeGe, FeSi and Cr₃Si lay about 0.1 to 0.2 eV per atom above measured ones, but those of Pt's alloys with Cr or Fe (CrPt₃, FePt, FePt₃ and Fe₃Pt) lay about as far below.", "r²SCAN can give a metal moments that are too large, or that the real one lacks, and can choose the wrong order."], "structure": {"origin_choice": 2, "cell": {"a": 11.174}, "sites": [["W", "48f", 0.4313, 0.125, 0.125], ["Fe", "16c", 0, 0, 0], ["Fe", "32e", 0.2069, 0.2069, 0.2069], ["C", "16d", 0.5, 0.5, 0.5]], "relaxed_in": "r²SCAN", "before_relaxation": {"source": "a calculated one from the Materials Project", "space_group": "Fd-3m", "origin_choice": 2, "cell": {"a": 11.076}, "sites": [["W", "48f", 0.4217, 0.125, 0.125], ["Fe", "16c", 0, 0, 0], ["Fe", "32e", 0.2023, 0.2023, 0.2023], ["C", "16d", 0.5, 0.5, 0.5]]}}, "values": {"formation_energy_eV_per_atom": 0.04, "energy_above_hull_meV_per_atom": 91, "cohesive_energy_eV_per_atom": 6.46, "band_gap_eV": 0.0, "states_at_fermi_level_per_eV_per_atom": 0.7, "unenhanced_sommerfeld_coefficient_mJ_per_K2_per_mol_of_atoms": 1.65, "density_g_per_cm3": 13.92, "volume_Å3_per_atom": 12.46, "magnetic_order": "ferromagnetic", "kind_of_order_is_decided_in_this_method": true, "net_moment_μB_per_formula_unit": 7.65, "formation_energy_with_spin_orbit_eV_per_atom": 0.049, "band_gap_with_spin_orbit_eV": 0.0, "states_at_fermi_level_with_spin_orbit_per_eV_per_atom": 0.69, "dimensions_of_bonding": 3, "is_polar": false, "nearest_neighbours_Å": {"W–C": 2.12, "Fe–Fe": 2.41}, "neighbours": {"W": "2 C at 2.12 Å (138° apart), 6 Fe (2 at 2.67, 2 at 2.82 and 2 at 2.83 Å) and 8 W (4 at 2.93 and 4 at 3.06 Å)", "Fe1": "6 Fe at 2.41 Å and 6 W at 2.83 Å [icosahedron]", "Fe2": "6 Fe (3 at 2.41 and 3 at 2.59 Å) and 6 W (3 at 2.67 and 3 at 2.82 Å) [icosahedron]", "C": "6 W at 2.12 Å [CW₆ octahedron]"}, "lowest_mixture_of_other_formulas": [{"formula": "Fe", "share_of_atoms": 0.429}, {"formula": "WC", "space_group": "P-6m2", "share_of_atoms": 0.286, "formation_energy_eV_per_atom": -0.177, "structure_is_from": "the Materials Project"}, {"formula": "W", "share_of_atoms": 0.286}], "energy_above_that_mixture_meV_per_atom": 91}, "notes_on_the_results": {"notes": ["The formation energy is relative to bcc W, ferromagnetic bcc Fe and graphite.", "The relaxed crystal is itself among the listed phases, one from the Materials Project, and the Materials Project or the COD lists a sample in its space group."]}, "run_times": {"relaxation_and_ground_state": ["The learned potential PET-OMat, first guess at the structure, which DFT may not use (28 atoms): 10 s on 4 vCPUs (AMD EPYC).", "r²SCAN single point, 2 runs (28 atoms): 19 s (5×5×5 k-mesh, light settings) and 25 s (3×3×3 k-mesh, spin-polarised) on 4 vCPUs (AMD EPYC).", "r²SCAN single point, 13 runs (spin-polarised): from 8 s (28 atoms, 5×5×5 k-mesh, light settings) to 68 s (28 atoms, 300 k-points) on 16 vCPUs (AMD EPYC), summing to 6.5 min.", "r²SCAN relaxation, 3 runs (28 atoms, 5×5×5 k-mesh, spin-polarised): from 29 s (7 steps) to 60 s (6 steps) on 16 vCPUs (AMD EPYC), summing to 2.1 min.", "r²SCAN single point with band energies (28 atoms, 7×7×7 k-mesh, bands at 47 k-points, spin-polarised): 38 s on 16 vCPUs (AMD EPYC).", "r²SCAN single point with density of states (28 atoms, 4×4×4 k-mesh, 8×8×8 k-mesh for the density of states, spin-polarised): 22 s on 16 vCPUs (AMD EPYC).", "r²SCAN+SOC single point with density of states (28 atoms, 4×4×4 k-mesh, 8×8×8 k-mesh for the density of states): 13 min on 16 vCPUs (AMD EPYC).", "Together these used 6.0 vCPU-hours."]}}